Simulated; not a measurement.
{"formula": "Cs3YF7", "space_group": "Cm", "property": "magnetic ground state among collinear orders", "method": {"name": "r²SCAN", "program": "dft", "known_error": "On insulators without a U in our tests, it told rightly whether a magnet has a net moment or is an antiferromagnet in 124 of 135, missed measured ordered moments by 0.4 μB on average, and gave an order to 9 of 22 that really have none. Its competing phases and elements may have used any of our builds. Put on one zero, their energies agreed within 0.13 meV per atom in nine of ten, but about one magnetic run in fifty ended in another state."}, "notes": ["The moments are spins alone, and a site's is that within a sphere whose radius is about 0.4 of its atom's shortest bond.", "A label such as F4 counts that element's sites, in the structure's order.", "Where the moments lie on non-metals, the gap in r²SCAN can be far narrower than a hybrid functional's."], "caution": "Some of these results are doubtful; see the notes after them.", "values": {"magnetic_order": "ferromagnetic", "kind_of_order_is_decided_in_this_method": false, "net_moment_μB_per_formula_unit": 1.0, "magnetisation_T": 0.047, "site_moments_μB": {"F4": 0.47}}, "structure": {"cell": {"a": 9.814, "b": 10.204, "c": 6.702, "beta": 132.02}, "sites": [["Cs", "2a", 0, 0, 0], ["Cs", "4b", 0.0317, 0.2624, 0.531], ["Y", "2a", 0.4762, 0, 0.9759], ["F", "2a", 0.2066, 0, 0.5763], ["F", "2a", 0.3591, 0, 0.1586], ["F", "2a", 0.6433, 0, 0.872], ["F", "4b", 0.2317, 0.405, 0.3938], ["F", "4b", 0.4422, 0.2131, 0.9168]], "relaxed_in": "r²SCAN", "starting_structure": "a calculated one from the Alexandria database"}, "ground_state": {"method": "r²SCAN", "program": "dft", "energy_above_hull_meV_per_atom": 25}, "notes_on_the_results": {"notes": ["The lowest orders that were compared lie within 1 meV per magnetic atom of each other, so in this method the crystal would order only below about 10 K, if at all, unless other pairs of spins couple more strongly.", "The magnetic order is undecided, since the lowest states are too close to rank with confidence. One of them has opposed spins and no net moment, and the values are for another.", "This is the lowest state found from 11 collinear starts. With the full k-points, and relaxed only where that promised a gain, the best other state, in which the share of F4–F4 pairs that are opposed is none at 5.84 Å, all at 5.91 Å and all at 6.70 Å, lies within 0.1 meV per magnetic atom of it. The gap depends on the order: in r²SCAN and on the same k-points, another state, with opposed spins and no net moment, has a gap that is 0.06 eV wider. The atoms that count as magnetic here are 2/7 of the F."]}}